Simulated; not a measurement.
{"formula": "CoRh3", "space_group": "P-6m2", "property": "band gap", "method": {"name": "HSE06, without phonons or spin–orbit coupling", "program": "dft", "known_error": "In our tests HSE06 closed several narrow gaps, of up to 0.3 eV, and an optical one of 0.75 eV. A zero can also be false where the real crystal has a lower symmetry."}, "notes": ["The remaining notes are on the crystal's structure and ground state.", "r²SCAN puts the magnetic metals Cr, Fe and Co too low in energy beside many of their compounds, so one that has been made can seem unstable, most of all where that element is among its competing phases.", "r²SCAN can give a metal moments that are too large, or that the real one lacks, and can choose the wrong order."], "caution": "The crystal's structure or ground state is in some doubt; see the notes after the results.", "structure": {"cell": {"a": 2.673, "c": 8.534}, "sites": [["Co", "1a", 0, 0, 0], ["Rh", "1b", 0, 0, 0.5], ["Rh", "2h", "1/3", "2/3", 0.2391]], "relaxed_in": "r²SCAN", "starting_structure": "a calculated one from the Alexandria database"}, "values": {"band_gap_eV": 0.0}, "ground_state": {"method": "r²SCAN", "program": "dft", "energy_above_hull_meV_per_atom": 42, "band_gap_eV": 0.0, "magnetic_order": "antiferromagnetic"}, "notes_on_the_results": {"notes": ["The remaining notes are on the crystal's structure and ground state.", "Another structure of this formula, one built by analogy with a form of FeRh₃, in space group P6_3/mmc, lies 26 meV per atom below the crystal."]}, "run_times": {"this_property": ["HSE06 single point with band energies (8 atoms, 200 k-points, bands at 4 k-points, spin-polarised): 5.5 min on 16 vCPUs (AMD EPYC).", "HSE06 single point (8 atoms, 200 k-points, spin-polarised): 60 s on 16 vCPUs (AMD EPYC).", "Together these used 1.7 vCPU-hours."]}}